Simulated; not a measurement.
{"subject": "A step of wet etching: the Al–N bond of AlF₂(H₂O)–NHAl(OH)₂(H₂O), attacked in water by OH⁻, with 3 further water molecules", "context": "The cluster is a free molecule that stands for one site of AlN, with no lattice to hold it. A metal starts with at most four neighbours here, fewer than it has in many solids, and so may react far more easily than its film. Its levels include its uptake of water, which is taken to be fast, so they aren't like for like with a nonmetal's. It can take up only the case's own few waters, which it shares with any second metal, so it may still have too few. The etchant is met in TMAH, KOH and ammonia baths. Clusters and etchants are crossed systematically, so this needn't be a workable etch, and one step's rate isn't a film's etch rate.", "cluster_smiles": "[OH][Al]([OH])(<-[OH2])[NH:2][Al:1](<-[OH2])([F])[F]", "etchant_smiles": "[OH-:3]", "numbered_atoms": "1 is the centre, 2 leaves it, and 3 or an atom like it attacks. Protons on N, O, S and halogens are free to move, so the names are of the starting forms.", "total_charge": -1, "method": {"search": "A learned potential (OrbMol-v2), with a correction for the solvent that we fitted to DFT, searched at random for the complexes, intermediates and saddles, with protons passing directly or by way of the other molecules. It kept only paths on which the named etchant breaks the named bond, though a water may bind the centre too, and which leave the cluster's other bonds whole. So an attack by another of the molecules, on another bond or on a capping group may be faster. It also left out structures with a further bridge to a metal, which can be much lower. Most of that search ran on a quicker network that we taught to copy the potential, which then refined the lowest. A second search tried more of the waters on each metal, and other ways of sharing them and their protons, at the minima and saddles of the likelier paths, and a third did so again at those that then seemed to decide the barrier. DFT converged those that seemed clearly lower, and ωB97M-V chose among them. B3LYP-D4 binds each of a metal's ligands about 10 kJ/mol more weakly than ωB97M-V. That, and its liking for H₃O⁺, were then allowed for in choosing those forms, the paths and the side wells. All structures are closed shells, so no path by way of radicals, or of the solid's own electrons and holes, was searched.", "structures_and_vibrations": "B3LYP-D4 in PySCF, in a C-PCM continuum of water with SMD's radii (but at least 2 Å for metals), then converged the lowest candidates, followed each saddle downhill to both its ends by relaxations in short steps, and gave the vibrations, by differences of its forces. Its basis is def2-SVP on H to F, and def2-TZVP on heavier atoms without the main groups' f functions, with diffuse functions on N, chalcogens and halogens. Every structure, vibration and energy here is from DFT or beyond. ", "energies": "Final energies are single points by PySCF, in the def2-TZVPD basis with density fitting, in SMD's continuum of water at 25 °C, with SMD18's radii for Br and I and at least 2 Å for each metal. Elements past Kr have def2's scalar-relativistic core potentials, and there is no other relativity, no spin–orbit coupling and no counterpoise correction. The second continuum is C-PCM, with 1.2 times the van der Waals radii (1.32 Å for H, and at least 2.4 Å for metals) and no surface tensions. The values in a vacuum are on the same structures. There most ions with two or more negative charges don't bind their last electrons, which only the basis holds in. CCSD(T) is a composite estimate of its basis limit in a vacuum, with ωB97M-V's solvation energy added: Hartree–Fock in quadruple zeta, MP2's correlation extrapolated from triple and quadruple zeta (both by PySCF), and Psi4's DLPNO-CCSD(T) less its local MP2 in triple zeta, with its normal cut-offs, but for a tight one on pairs and looser ones on triples. The bases are jun-cc-pV(n+d)Z for H, B to F and Al to Cl, cc-pwCVnZ for the d block, and aug-cc-pwCVnZ less its highest diffuse shell for the heavier p block, with core potentials from Cu on. The d block's outer cores and the heavier p block's d shells are correlated, and other cores are frozen. On 14 small reactions of ours, the local approximation was 0.014 eV (0.6% of their mean size) from canonical CCSD(T) on average, and at most 0.04 eV (3%), and bound every complex a little too weakly.", "charges_and_bond_orders": "Charges, Wiberg's bond orders (both in intrinsic atomic orbitals) and frontier levels are ωB97M-V's in SMD. Atoms are numbered by their lines in that point's own structure, and angles are in degrees.", "free_energies": "A free energy adds to each method's energy the zero-point and thermal terms of a rigid rotor and harmonic oscillator, with Grimme's free-rotor entropy for soft modes, at 1 mol/L. Each state is the lowest arrangement that was found for it, with no symmetry number or entropy of conformers, so values are for one bond. Changes of conformer and of hydrogen bonds, the moves of protons away from an intermediate's centre or within the reactants' and products' complexes, and a metal's uptake of water are all taken to be fast.", "barriers_and_rates": "The barrier is the largest rise in free energy along the path, from the separate reactants, their complex, or any intermediate that is reached before that rise's top. B3LYP-D4, with estimated thermal terms, judges which minima off the path are so reached. But where such a minimum seemed deep enough to raise the barrier, and its way in lay within about 30 kJ/mol of that top, ωB97M-V at 25 °C settles it for all methods. Every method's barrier is along the path that is lowest by ωB97M-V, which needn't be its own lowest. Rates are Eyring's, with no tunnelling or recrossing. The continuum is that of pure water at 25 °C at every temperature, which is a rough stand-in for a hot or concentrated bath, and its own entropy is counted in the energy. Bringing molecules together costs a gas's entropy here, so a barrier from the separate reactants probably grows too fast with temperature, by roughly 15 kJ/mol in 100 K, and these rates give no reliable activation energy."}, "known_errors": "These calculations missed their check against measurements, in every method. On 31 measured rates of molecules in water, ωB97M-V's barriers are 13 kJ/mol (17%) off on average, which is over a hundredfold in rate. It orders 49 of 53 clearly different pairs of molecules' rates rightly, but its differences are about as far off as the measured ones are large. Against 19 etch rates of Si, Ge and their compounds, each taken as one site's barrier, it's 27 kJ/mol (30%) off, and orders only 16 of 21 clear pairs rightly, so it doesn't predict selectivities. Its 22 activation energies are 30 kJ/mol (51%) too low on average. No molecule tested an oxidation, fluoride's attack on Si, or any bond of Si or Ge but Si–O, and nothing tested HfO₂, ZrO₂, a low-k film or any III–V compound but AlN. For metals, ωB97M-V's barriers are 15 kJ/mol (29%) too low on average for eight exchanges on dissolved Al and Ga. Against nine etch rates of metals' oxides they are 44 (54%) too low, and order only 8 of 14 clear pairs rightly. Water's own path also runs in such a bath, so a barrier above water's doesn't mean that this etchant slows the step. In our own tests, three new searches in place of the one, with an earlier and less thorough way of following them up, moved 102 barriers by 4 kJ/mol (6%) on average, 13 of them by over 10, and by at most 26. Converging and vibrating the structures again in a triple-zeta basis on every atom moved 21 smaller cases' barriers by 1.2 kJ/mol (1.4%) on average, and by at most 4. The forces leave out the grid's response. Adding it, on a finer grid, moved 34 structures' free energies by 0.3 kJ/mol on average (0.4% of a typical barrier), and by at most 3.", "separate_reactants": {"about": "The zero of every level is the cluster alone at 1 mol/L, and the etchant together with its waters at 1 mol/L, each in the continuum. The cluster's form has NH₂(Al)(Al) and OH(Al) in place of the named form's NH(Al)(Al) and OH₂(Al), since none was found that is clearly lower by ωB97M-V. Its metal has taken up no more water there, so the other levels include any that it then binds.", "cluster": {"centre": "Al6", "centre's_charge": 1.65, "centre's_neighbours": [{"atoms": "Al6–N5", "group": "NH₂(Al), which leaves", "length_ang": 1.907, "bond_order": 0.46, "charge": -1.07, "hydrogen_bonds_accepted": 0}, {"atoms": "Al6–O7", "group": "OH", "length_ang": 1.76, "bond_order": 0.56, "charge": -0.92, "hydrogen_bonds_accepted": 1, "angle_from_the_leaving_atom": 104}, {"atoms": "Al6–F8", "group": "F", "length_ang": 1.698, "bond_order": 0.57, "charge": -0.66, "hydrogen_bonds_accepted": 0, "angle_from_the_leaving_atom": 111}, {"atoms": "Al6–F9", "group": "F", "length_ang": 1.699, "bond_order": 0.56, "charge": -0.66, "hydrogen_bonds_accepted": 0, "angle_from_the_leaving_atom": 107}], "highest_filled_eV": -11.165, "lowest_empty_eV": 0.431}, "etchant_with_its_waters": {"molecules": "OH⁻ + 3 H₂O", "highest_filled_eV": -9.85}}, "mechanism": "hydrolysis, in which the metal's uptake of water isn't counted as a step of its own", "lowest_path_found": [{"point": "the reactants' complex", "molecules": "Al₂H₈NO₅F₂⁻ + 3 H₂O", "free_energy_at_25_C_kJ_per_mol": {"ωB97M-V": -55.6, "PBE0-D3(BJ)": -48.6, "r²SCAN-D4": -58.1, "LC-ωPBE-D3(BJ)": -46.5, "ωB97M-V in C-PCM": -68.4}, "energy_without_thermal_terms_by_ωB97M-V_kJ_per_mol": -149.0, "centre": "Al6", "centre's_charge": 1.53, "centre's_neighbours": [{"atoms": "Al6–N5", "group": "NH₂(Al), which leaves", "length_ang": 1.937, "bond_order": 0.44, "charge": -1.05, "hydrogen_bonds_accepted": 0}, {"atoms": "Al6–O7", "group": "OH", "length_ang": 1.789, "bond_order": 0.56, "charge": -0.93, "hydrogen_bonds_accepted": 1, "angle_from_the_leaving_atom": 123}, {"atoms": "Al6–F8", "group": "F", "length_ang": 1.737, "bond_order": 0.53, "charge": -0.68, "hydrogen_bonds_accepted": 0, "angle_from_the_leaving_atom": 114}, {"atoms": "Al6–F9", "group": "F", "length_ang": 1.801, "bond_order": 0.44, "charge": -0.67, "hydrogen_bonds_accepted": 1, "angle_from_the_leaving_atom": 91}, {"atoms": "Al6–O10", "group": "OH₂", "length_ang": 2.01, "bond_order": 0.31, "charge": -0.73, "hydrogen_bonds_accepted": 0, "angle_from_the_leaving_atom": 90}]}, {"point": "saddle 1", "what": "Between the two ends of its descents, Al6–N5 breaks.", "unstable_mode_per_cm": "84i", "that_mode_mostly_changes": ["N5–Al6"], "free_energy_at_25_C_kJ_per_mol": {"ωB97M-V": -16.0, "PBE0-D3(BJ)": -11.3, "r²SCAN-D4": -18.9, "LC-ωPBE-D3(BJ)": -4.8, "ωB97M-V in C-PCM": -41.8}, "energy_without_thermal_terms_by_ωB97M-V_kJ_per_mol": -95.6, "centre": "Al6", "centre's_charge": 1.56, "centre's_neighbours": [{"atoms": "Al6–N5", "group": "NH₂(Al), which leaves", "length_ang": 3.066, "bond_order": 0.09, "charge": -1.09, "hydrogen_bonds_accepted": 0}, {"atoms": "Al6–O7", "group": "OH", "length_ang": 1.753, "bond_order": 0.59, "charge": -0.96, "hydrogen_bonds_accepted": 1, "angle_from_the_leaving_atom": 80}, {"atoms": "Al6–F8", "group": "F", "length_ang": 1.714, "bond_order": 0.54, "charge": -0.67, "hydrogen_bonds_accepted": 0, "angle_from_the_leaving_atom": 76}, {"atoms": "Al6–F9", "group": "F", "length_ang": 1.731, "bond_order": 0.52, "charge": -0.68, "hydrogen_bonds_accepted": 0, "angle_from_the_leaving_atom": 177}, {"atoms": "Al6–O10", "group": "OH", "length_ang": 1.778, "bond_order": 0.54, "charge": -0.92, "hydrogen_bonds_accepted": 1, "angle_from_the_leaving_atom": 75}]}, {"point": "the products' complex", "molecules": "AlH₆NO₃ + AlH₂O₂F₂⁻ + 3 H₂O", "free_energy_at_25_C_kJ_per_mol": {"ωB97M-V": -94.0, "PBE0-D3(BJ)": -90.6, "r²SCAN-D4": -96.3, "LC-ωPBE-D3(BJ)": -85.1, "ωB97M-V in C-PCM": -107.5}, "energy_without_thermal_terms_by_ωB97M-V_kJ_per_mol": -179.4, "centre": "Al6", "centre's_charge": 1.59, "centre's_neighbours": [{"atoms": "Al6–N5", "group": "NH₃(Al), which leaves", "length_ang": 3.824, "bond_order": 0, "charge": -0.83, "hydrogen_bonds_accepted": 0}, {"atoms": "Al6–O7", "group": "OH", "length_ang": 1.749, "bond_order": 0.6, "charge": -0.97, "hydrogen_bonds_accepted": 1}, {"atoms": "Al6–F8", "group": "F", "length_ang": 1.725, "bond_order": 0.5, "charge": -0.65, "hydrogen_bonds_accepted": 1}, {"atoms": "Al6–F9", "group": "F", "length_ang": 1.71, "bond_order": 0.55, "charge": -0.67, "hydrogen_bonds_accepted": 0}, {"atoms": "Al6–O11", "group": "OH", "length_ang": 1.755, "bond_order": 0.6, "charge": -0.96, "hydrogen_bonds_accepted": 1}]}], "barrier": {"at_25_C_kJ_per_mol": {"ωB97M-V": 39.6, "PBE0-D3(BJ)": 37.3, "r²SCAN-D4": 39.2, "LC-ωPBE-D3(BJ)": 41.7, "ωB97M-V in C-PCM": 26.7}, "range_over_the_methods_kJ_per_mol": 15.0, "that_range_as_percent_of_ωB97M-V's_barrier": 38, "by_ωB97M-V_it_runs": "from the reactants' complex to saddle 1", "its_parts_by_ωB97M-V_kJ_per_mol": {"energy_in_a_vacuum": 18.9, "the_continuum": 34.4, "zero_point_energy": -11.1, "thermal_enthalpy": 1.4, "minus_T_times_entropy": -4.1}, "the_same_rise_by_the_structures'_B3LYP-D4_kJ_per_mol": 37.1}, "rates": [{"celsius": 25, "barrier_by_ωB97M-V_kJ_per_mol": 39.6, "log10_of_the_rate_per_second_with_1_mol_per_L_of_etchant": {"ωB97M-V": 5.9, "PBE0-D3(BJ)": 6.3, "r²SCAN-D4": 5.9, "LC-ωPBE-D3(BJ)": 5.5, "ωB97M-V in C-PCM": 8.1}}, {"celsius": 80, "barrier_by_ωB97M-V_kJ_per_mol": 39.0, "log10_of_the_rate_per_second_with_1_mol_per_L_of_etchant": {"ωB97M-V": 7.1, "PBE0-D3(BJ)": 7.4, "r²SCAN-D4": 7.2, "LC-ωPBE-D3(BJ)": 6.8, "ωB97M-V in C-PCM": 9.0}}], "net_reaction": {"about": "That bond's reaction with the neutral reagent, between separate molecules in the continuum with no explicit water, each at 1 mol/L but for water, which is pure. The form of [OH][Al]([OH])(<-[OH2])[NH][Al](<-[OH2])([F])[F] that is used has NH₂(Al)(Al) and OH(Al) in place of the named form's NH(Al)(Al) and OH₂(Al), since none was found that is clearly lower by ωB97M-V. The form of [NH2][Al]([OH])([OH])<-[OH2] that is used has NH₃(Al) and OH(Al) in place of the named form's NH₂(Al) and OH₂(Al), since none was found that is clearly lower by ωB97M-V. Against eight measured equilibria, ωB97M-V's net reactions are 28 kJ/mol (109%) too favourable for the four in which HF replaces a borate's OH, and 6 (47%) off on average for the rest.", "smiles": "O + [OH][Al]([OH])(<-[OH2])[NH][Al](<-[OH2])([F])[F] >> [NH2][Al]([OH])([OH])<-[OH2] + [OH][Al](<-[OH2])([F])[F]", "free_energy_at_25_C_kJ_per_mol": {"ωB97M-V": -31.4, "PBE0-D3(BJ)": -23.7, "r²SCAN-D4": -28.4, "LC-ωPBE-D3(BJ)": -26.4, "CCSD(T)": -34.5, "ωB97M-V in C-PCM": -25.2}, "energy_without_thermal_terms_by_ωB97M-V_kJ_per_mol": -9.1}, "starts_in_the_search": 12188, "series": ["MF₂(H₂O)–NHM(OH)₂(H₂O), in which what changes is the element M", "AlF₂(H₂O)–NHAl(OH)₂(H₂O) with each etchant"], "structures_ang": {"the separate cluster": ["O -0.014 -1.773 -0.159", "Al 1.081 -0.529 0.663", "O 1.493 -1.250 2.181", "O 2.445 -0.096 -0.315", "N -0.180 0.907 0.766", "Al -1.293 1.266 -0.740", "O -1.619 -0.323 -1.424", "F -2.704 2.082 -0.268", "F -0.389 2.235 -1.804", "H 0.355 -2.558 -0.596", "H 2.250 -0.906 2.674", "H -0.792 0.728 1.573", "H -2.516 -0.592 -1.665", "H 0.332 1.763 1.015", "H -0.744 -1.342 -0.761", "H 2.294 0.387 -1.139"], "the reactants' complex": ["O -0.349 1.580 -1.225", "Al -1.209 1.316 0.284", "O -1.534 2.940 0.869", "O -2.642 0.287 0.106", "N -0.176 0.352 1.585", "Al 1.378 -0.720 1.148", "O 1.924 -1.024 -0.529", "F 2.035 -1.597 2.496", "F 2.472 0.692 1.377", "O 0.185 -2.316 0.883", "O 0.169 -0.936 -2.499", "O 2.135 2.553 -0.583", "O -1.739 -2.058 -0.875", "H -0.197 0.798 -1.789", "H -1.957 3.030 1.733", "H -2.160 -1.222 -0.536", "H -3.359 0.632 -0.443", "H -0.840 -0.224 2.113", "H 0.155 1.054 2.256", "H 2.597 -0.389 -0.813", "H -0.183 -2.693 1.697", "H 0.885 -1.032 -1.802", "H 0.565 -1.203 -3.341", "H 1.241 2.246 -0.876", "H 2.345 1.934 0.149", "H -1.159 -1.748 -1.608", "H -0.581 -2.252 0.224"], "saddle 1": ["O -0.765 1.598 0.359", "Al -1.918 0.178 0.598", "O -3.544 0.747 0.270", "O -1.485 -0.997 -0.658", "N -1.379 -0.436 2.216", "Al 1.644 -0.708 1.782", "O 1.065 -1.671 0.436", "F 1.377 -1.376 3.338", "F 3.363 -0.831 1.619", "O 1.322 1.038 1.700", "O -0.039 -0.227 -2.820", "O -0.234 2.351 -2.100", "O 2.391 -1.170 -1.844", "H -0.556 1.942 -0.565", "H -3.977 1.288 0.944", "H -2.109 -1.710 -0.850", "H 0.121 1.449 0.864", "H -1.366 0.152 3.048", "H 0.150 -1.547 0.112", "H 2.687 -2.015 -2.214", "H -1.582 -1.390 2.508", "H 0.860 -0.557 -2.587", "H -0.604 -0.536 -2.065", "H 0.620 2.802 -2.179", "H -0.087 1.432 -2.464", "H 2.093 1.597 1.527", "H 1.955 -1.402 -0.975"], "the products' complex": ["O -0.851 3.389 -0.036", "Al -0.691 1.662 -0.223", "O -1.252 0.772 1.174", "O 0.912 1.093 -0.701", "N -1.883 1.254 -1.700", "Al -0.790 -2.315 -0.869", "O 0.841 -1.686 -0.919", "F -1.515 -1.968 0.657", "F -0.680 -4.016 -1.007", "O 0.609 1.146 3.185", "O -1.897 -1.616 -2.039", "O 2.381 -2.220 1.214", "O 2.678 0.571 1.360", "H -0.295 3.837 0.614", "H -1.359 -0.192 1.080", "H 1.345 1.526 -1.450", "H 2.086 0.799 0.602", "H -2.842 1.576 -1.532", "H 0.910 -0.704 -0.905", "H 1.776 -2.091 0.429", "H -0.113 1.013 2.524", "H -1.931 0.225 -1.869", "H -1.732 -1.796 -2.974", "H 2.660 -0.413 1.377", "H 1.797 -2.501 1.935", "H 1.418 0.968 2.655", "H -1.582 1.686 -2.580"]}, "run_times": ["search by a learned potential (OrbMol-v2) plus a model of solvation (27 atoms): 474 s on 32 vCPUs (AMD EPYC).", "convergence of saddles, with the descents to their ends, by B3LYP-D4 in C-PCM water, in PySCF (27 atoms): 648 s on 8 vCPUs (AMD EPYC).", "relaxation of the lowest candidates by B3LYP-D4 in C-PCM water, in PySCF, 3 runs (16 to 27 atoms): 170 to 530 s each on 8 vCPUs (AMD EPYC, Intel Xeon).", "search by a learned potential (OrbMol-v2) plus a model of solvation, 10 runs (11 to 27 atoms): 48 to 906 s each on 16 vCPUs (AMD EPYC, Intel Xeon).", "vibrations by B3LYP-D4 in C-PCM water, in PySCF, 3 runs (27 atoms): 517 to 904 s each on 32 vCPUs (AMD EPYC, Intel Xeon).", "def2-TZVPD single points in PySCF, in four functionals in SMD water, and in ωB97M-V also in C-PCM and a vacuum, 3 runs (27 atoms): 668 to 858 s each on 8 vCPUs (AMD EPYC, Intel Xeon).", "vibrations by B3LYP-D4 in C-PCM water, in PySCF (16 atoms): 253 s on 16 vCPUs (Intel Xeon).", "relaxation of the lowest candidates by B3LYP-D4 in C-PCM water, in PySCF, 4 runs (3 to 11 atoms): 17 to 152 s each on 4 vCPUs (AMD EPYC).", "vibrations by B3LYP-D4 in C-PCM water, in PySCF, 4 runs (3 to 11 atoms): 7 to 144 s each on 4 vCPUs (AMD EPYC, Intel Xeon).", "search by a learned potential (OrbMol-v2) plus a model of solvation, 2 runs (3 to 8 atoms): 10 to 169 s each on 4 vCPUs (AMD EPYC).", "def2-TZVPD single points in PySCF, in four functionals in SMD water, and in ωB97M-V also in C-PCM and a vacuum, 5 runs (3 to 16 atoms): 18 to 322 s each on 4 vCPUs (AMD EPYC)."]}